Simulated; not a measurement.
{"material": "amorphous SiO₂/largely crystalline HfO₂ with an oxide layer of 75% Y and 25% Li", "family": "dipole layers between amorphous silica and largely crystalline hafnia", "design": {"dopant": "Li", "codopant": "Y", "share": 75}, "added_cations_1e14_per_cm2": {"Li": 1.81, "Y": 5.44}, "method": "Learned potentials made this structure. NEP89 quenched the two films, and PET-MAD relaxed them, and then, with every mass set to 25 u, melted the middle of the stack at 5000 K, held it at 3200 K for 4.5 ps, cooled it to 1400 K in 9 ps and then to 100 K, and relaxed it. r²SCAN at 500 eV (PAW, Γ point, dipole correction) then relaxed it for up to 12 steps, towards 0.12 eV/Å. Atoms tagged 0 stayed where the potentials put them, and those tagged 2 moved as one body. The undoped stacks' and crystalline oxides' values were calculated beforehand in the DFT code, with the same PAW files. A threshold shift is the vacuum step of a blank, which is the same stack with a layer of HfO₂, less this stack's.", "check_against_measurements": "This method missed its check: for six elements, differences between mean shifts were 0.32 V off, where 0.25 was allowed and predicting no change gives 0.44. That supports a large change's direction, and not its size. The other quantities are unchecked. No measured shift was compared for Li. Measured with Y alone, in other stacks: −0.14 V for 0.1 nm of its oxide, and −0.22 V for 0.7 nm (Zheng et al., IEEE Transactions on Electron Devices, 2022).", "limits": "There is no silicon channel, gate metal or fixed charge, and the layer was put at the interface by hand. The potentials have no explicit long-range electrostatics. PET-MAD's energies favour large dipoles more than r²SCAN's do, so it probably exaggerates differences between layers. The slab's free faces can set its gap. The melt's height is fixed by an assumed volume for each oxide, which the added thickness mostly repeats.", "note": "This is one small glass. Its step scatters from glass to glass by 0.6 to 1.2 V, depending on the layer, so only the mean of many is a prediction. A state's shares are as the DFT code divides it among the atoms, and another division would give other shares.", "zero_of_the_shifts": "The blank only adds HfO₂ to HfO₂, which should shift nothing, yet its vacuum step lies 0.26 ± 0.05 V from that of the stack with no layer, for an unknown cause. So the zero of these shifts is unsure by about that much, and those from the blank were mostly more negative than the measured ones.", "threshold_shift_of_all_cells_V": {"mean": -0.529, "standard_error": 0.073, "cells": 128, "mean_from_the_stack_with_no_layer": -0.265}, "r2SCAN": {"vacuum_step_hafnia_less_silica_eV": -0.259, "slab_gap_eV": 4.539, "highest_filled_state_shares": {"O": 0.95, "Si": 0.0, "Hf": 0.04, "Li": 0.0, "Y": 0.0}, "lowest_empty_state_shares": {"O": 0.64, "Si": 0.29, "Hf": 0.03, "Li": 0.01, "Y": 0.03}, "threshold_shift_V": -1.158, "largest_force_left_eV_per_angstrom": 0.11, "dopants": {"Li": {"effective_coordination_number": 3.58, "oxygen_bond_angstrom": 2.005, "share_of_its_oxygens_on_Si": 1.0, "share_of_its_oxygens_on_Hf": 0.0}, "Y": {"effective_coordination_number": 5.67, "oxygen_bond_angstrom": 2.295, "share_of_its_oxygens_on_Si": 0.75, "share_of_its_oxygens_on_Hf": 0.46}}, "Si_O_Si_bridges": 39, "oxygens_on_one_Si": 18, "O_O_bonds": 0}, "structure_from_the_learned_potentials": {"cell_angstrom": [10.5, 10.5, 29.0], "elements": "O O O O O O Si O O O O O Si Si O O Si O O Si O O Si Si O O O Si O Si Si O O O O O Si O O O Si O O Si Si Si O Si Si Si Si Si O O Si Si O O O O O Si O O Si O O O O O O O Hf O Hf Hf O Hf Hf Hf O Hf O O O O O O O Hf Hf O Hf Hf O O O O Hf O O O Hf O O O O Hf O O O O O Hf O O O Hf Hf Hf O Hf O O O Hf Hf O O O O O O O O O O Hf Hf O O O Hf O O O O Li O Y Y Y Y O Y O Y O O Li O O", "tags": "110111010000111101000011111101010110011010100010111110011111100110000001211121212222122121212111212211212112111221112111122221221122122221211122111111111111111111", "positions_angstrom": [[8.038, 4.512, 11.243], [0.252, 1.229, 13.933], [5.738, 10.232, 6.551], [3.203, 6.599, 13.794], [2.617, 5.36, 11.508], [4.218, 0.948, 10.974], [6.43, 6.566, 7.78], [1.526, 7.594, 12.036], [1.25, 0.537, 7.664], [0.655, 1.933, 5.544], [3.642, 8.702, 6.99], [6.142, 5.999, 9.301], [7.018, 5.044, 15.373], [5.245, 6.98, 10.304], [10.06, 1.296, 9.383], [6.536, 0.188, 11.702], [0.728, 7.141, 8.181], [2.193, 1.81, 9.741], [9.621, 7.134, 5.634], [8.644, 1.46, 8.519], [10.139, 5.967, 7.938], [3.02, 0.403, 5.872], [3.767, 5.59, 12.667], [1.274, 2.042, 14.952], [9.93, 7.856, 14.182], [8.689, 2.115, 12.094], [0.17, 5.192, 11.135], [2.981, 7.207, 15.312], [0.461, 9.756, 5.439], [6.368, 9.184, 12.29], [0.999, 1.764, 8.701], [4.962, 6.136, 11.655], [2.16, 6.698, 7.528], [1.088, 7.136, 9.727], [6.177, 2.779, 11.458], [4.944, 6.432, 7.065], [1.363, 0.512, 6.048], [7.837, 2.473, 9.488], [8.975, 6.895, 11.87], [7.773, 0.113, 8.293], [3.193, 0.505, 9.849], [8.379, 9.39, 6.122], [4.451, 4.353, 13.382], [7.14, 9.61, 7.179], [4.124, 10.233, 6.929], [3.674, 7.267, 7.7], [5.025, 1.467, 13.43], [10.28, 2.947, 6.529], [1.369, 6.286, 11.075], [9.308, 8.224, 12.722], [1.485, 9.205, 11.767], [7.758, 2.904, 11.049], [9.504, 4.722, 13.429], [0.056, 8.493, 7.585], [9.87, 8.713, 6.132], [5.453, 1.38, 11.913], [10.274, 9.356, 11.896], [2.124, 10.051, 12.923], [6.844, 6.404, 14.555], [1.93, 6.135, 16.035], [7.857, 8.916, 12.941], [9.252, 5.818, 6.582], [8.962, 2.128, 7.067], [5.986, 8.29, 10.952], [9.278, 5.301, 11.946], [9.746, 4.379, 5.938], [3.961, 7.389, 9.295], [6.796, 8.162, 7.843], [7.65, 5.815, 6.987], [4.055, 0.388, 8.422], [0.745, 3.134, 7.844], [2.201, 9.764, 10.35], [5.145, 6.748, 22.031], [6.875, 6.968, 17.712], [5.075, 0.469, 17.957], [8.697, 5.871, 18.102], [5.144, 2.864, 23.504], [6.872, 8.382, 19.297], [3.394, 4.16, 23.134], [1.686, 0.49, 18.124], [1.645, 2.865, 23.507], [6.896, 9.411, 23.132], [10.395, 0.381, 21.746], [6.894, 2.91, 21.55], [3.362, 9.759, 17.838], [5.147, 8.116, 23.502], [5.144, 0.056, 23.556], [3.362, 1.788, 17.931], [3.392, 2.909, 21.549], [1.67, 5.72, 18.255], [3.395, 9.411, 23.132], [5.206, 9.518, 19.544], [6.892, 4.16, 23.134], [10.489, 2.999, 19.443], [10.315, 4.554, 18.136], [1.504, 6.992, 19.878], [3.395, 0.382, 21.742], [6.912, 1.66, 17.89], [8.642, 6.746, 22.032], [10.398, 8.161, 21.546], [1.633, 1.728, 19.859], [8.658, 1.972, 19.902], [10.395, 9.408, 23.133], [1.698, 4.247, 19.705], [3.396, 5.633, 21.745], [1.588, 0.801, 16.028], [5.081, 1.692, 19.858], [1.644, 6.746, 22.03], [10.356, 1.656, 17.983], [1.589, 9.531, 19.608], [4.465, 7.401, 15.96], [8.645, 8.115, 23.503], [8.644, 0.057, 23.561], [6.797, 2.87, 19.498], [5.159, 4.234, 19.485], [5.804, 4.712, 16.439], [10.395, 2.908, 21.552], [8.622, 0.471, 17.764], [10.398, 8.406, 19.301], [3.405, 3.146, 19.39], [10.429, 7.022, 17.739], [5.146, 1.497, 22.032], [3.396, 8.16, 21.547], [1.644, 5.306, 23.557], [5.144, 5.306, 23.559], [5.019, 5.731, 18.121], [1.644, 1.496, 22.034], [8.646, 2.866, 23.507], [3.333, 4.511, 17.788], [7.668, 4.478, 18.892], [8.641, 5.306, 23.56], [6.893, 5.632, 21.744], [8.633, 9.556, 19.332], [6.898, 8.161, 21.546], [1.644, 8.115, 23.501], [6.897, 0.384, 21.744], [1.645, 0.056, 23.56], [3.414, 8.477, 19.453], [10.394, 4.16, 23.136], [6.785, 9.581, 17.48], [5.276, 6.982, 19.852], [8.672, 7.03, 19.819], [8.646, 1.498, 22.035], [10.392, 5.633, 21.746], [3.369, 6.949, 18.207], [8.5, 5.205, 16.121], [2.763, 2.327, 14.478], [6.17, 4.54, 12.589], [0.351, 3.332, 15.354], [3.605, 10.441, 14.453], [10.473, 5.576, 15.177], [8.933, 2.438, 14.311], [0.203, 9.724, 15.276], [8.802, 0.544, 15.762], [6.335, 8.251, 15.55], [2.258, 8.654, 15.242], [4.768, 2.963, 15.07], [5.387, 9.091, 13.584], [4.953, 0.785, 15.983], [9.943, 0.818, 11.659], [7.012, 3.655, 14.487], [0.004, 9.658, 17.53]]}, "structure_after_r2SCAN": {"cell_angstrom": [10.5, 10.5, 29.0], "elements": "O O O O O O Si O O O O O Si Si O O Si O O Si O O Si Si O O O Si O Si Si O O O O O Si O O O Si O O Si Si Si O Si Si Si Si Si O O Si Si O O O O O Si O O Si O O O O O O O Hf O Hf Hf O Hf Hf Hf O Hf O O O O O O O Hf Hf O Hf Hf O O O O Hf O O O Hf O O O O Hf O O O O O Hf O O O Hf Hf Hf O Hf O O O Hf Hf O O O O O O O O O O Hf Hf O O O Hf O O O O Li O Y Y Y Y O Y O Y O O Li O O", "tags": "110111010000111101000011111101010110011010100010111110011111100110000001211121212222122121212111212211212112111221112111122221221122122221211122111111111111111111", "positions_angstrom": [[7.978, 4.666, 11.05], [0.166, 1.49, 13.581], [5.738, 10.232, 6.551], [3.301, 7.026, 13.56], [2.578, 5.534, 11.49], [4.136, 0.923, 11.039], [6.43, 6.566, 7.78], [1.302, 7.688, 12.042], [1.25, 0.537, 7.664], [0.655, 1.933, 5.544], [3.642, 8.702, 6.99], [6.142, 5.999, 9.301], [6.944, 5.266, 15.104], [5.267, 7.021, 10.255], [10.059, 1.306, 9.376], [6.539, 0.322, 11.429], [0.728, 7.141, 8.181], [2.209, 1.832, 9.714], [9.621, 7.134, 5.634], [8.644, 1.46, 8.519], [10.139, 5.967, 7.938], [3.02, 0.403, 5.872], [3.748, 5.82, 12.606], [1.276, 2.276, 14.513], [9.834, 8.079, 14.054], [8.561, 2.292, 11.986], [0.096, 5.293, 11.102], [3.031, 7.515, 15.106], [0.461, 9.756, 5.439], [6.322, 9.346, 12.071], [0.999, 1.764, 8.701], [4.995, 6.197, 11.6], [2.16, 6.698, 7.528], [1.079, 7.224, 9.714], [6.072, 2.927, 11.174], [4.944, 6.432, 7.065], [1.363, 0.512, 6.048], [7.835, 2.554, 9.37], [8.866, 7.067, 11.702], [7.773, 0.113, 8.293], [3.17, 0.506, 9.84], [8.379, 9.39, 6.122], [4.32, 4.59, 13.397], [7.14, 9.61, 7.179], [4.124, 10.233, 6.929], [3.674, 7.267, 7.7], [5.194, 1.696, 13.28], [10.28, 2.947, 6.529], [1.286, 6.386, 11.072], [9.194, 8.372, 12.595], [1.302, 9.287, 11.688], [7.688, 3.065, 10.895], [9.313, 4.966, 13.332], [0.056, 8.493, 7.585], [9.87, 8.713, 6.132], [5.476, 1.515, 11.748], [10.111, 9.491, 11.719], [1.829, 10.142, 12.892], [6.868, 6.667, 14.339], [1.902, 6.463, 15.696], [7.738, 9.063, 12.857], [9.252, 5.818, 6.582], [8.962, 2.128, 7.067], [5.994, 8.376, 10.794], [9.157, 5.472, 11.829], [9.746, 4.379, 5.938], [3.961, 7.389, 9.295], [6.796, 8.162, 7.843], [7.65, 5.815, 6.987], [4.055, 0.388, 8.422], [0.745, 3.134, 7.844], [2.157, 9.783, 10.328], [5.09, 7.153, 21.608], [6.908, 7.244, 17.372], [5.096, 0.844, 17.65], [8.705, 6.205, 17.804], [5.089, 3.269, 23.082], [6.832, 8.741, 18.932], [3.339, 4.565, 22.712], [1.644, 0.957, 17.777], [1.59, 3.27, 23.084], [6.841, 9.816, 22.709], [10.34, 0.786, 21.323], [6.839, 3.315, 21.127], [3.321, 10.284, 17.571], [5.092, 8.521, 23.08], [5.089, 0.461, 23.134], [3.417, 2.322, 17.451], [3.338, 3.314, 21.127], [1.632, 6.163, 17.896], [3.34, 9.816, 22.709], [5.187, 9.929, 19.215], [6.837, 4.565, 22.712], [10.35, 3.534, 18.986], [10.456, 4.993, 17.409], [1.422, 7.425, 19.496], [3.34, 0.787, 21.32], [6.891, 2.119, 17.451], [8.588, 7.151, 21.61], [10.343, 8.566, 21.123], [1.627, 2.196, 19.424], [8.597, 2.139, 19.469], [10.34, 9.813, 22.711], [1.606, 4.675, 19.297], [3.341, 6.038, 21.323], [1.558, 1.123, 15.676], [5.095, 2.15, 19.452], [1.589, 7.151, 21.607], [10.299, 2.156, 17.562], [1.525, 9.985, 19.274], [4.559, 7.502, 15.754], [8.59, 8.52, 23.081], [8.589, 0.462, 23.139], [6.844, 3.326, 19.07], [5.326, 4.672, 18.896], [5.73, 4.957, 16.158], [10.34, 3.313, 21.13], [8.633, 0.878, 17.503], [10.352, 8.838, 18.956], [3.412, 3.597, 18.976], [10.269, 7.453, 17.382], [5.091, 1.902, 21.609], [3.341, 8.564, 21.125], [1.589, 5.711, 23.135], [5.089, 5.711, 23.136], [4.909, 6.276, 17.611], [1.59, 1.901, 21.611], [8.591, 3.271, 23.084], [3.293, 5.012, 17.474], [8.443, 4.635, 18.982], [8.586, 5.711, 23.138], [6.838, 6.037, 21.322], [8.576, 9.917, 18.982], [6.843, 8.566, 21.124], [1.589, 8.52, 23.078], [6.842, 0.789, 21.322], [1.59, 0.461, 23.137], [3.344, 8.946, 19.09], [10.339, 4.565, 22.714], [6.733, 9.912, 17.155], [5.176, 7.392, 19.406], [8.595, 7.414, 19.459], [8.592, 1.903, 21.613], [10.337, 6.038, 21.324], [3.223, 7.496, 17.782], [8.368, 5.284, 15.946], [2.775, 2.432, 13.995], [6.003, 4.548, 12.475], [0.436, 3.59, 14.947], [3.582, 10.712, 14.104], [10.421, 5.727, 15.072], [8.854, 2.698, 14.165], [0.228, 9.992, 14.978], [8.794, 0.829, 15.481], [6.385, 8.561, 15.21], [2.406, 8.992, 15.145], [4.72, 3.128, 14.962], [5.275, 9.308, 13.304], [4.904, 0.946, 15.677], [9.98, 1.076, 11.786], [6.892, 3.891, 14.201], [-0.009, 10.112, 17.25]]}, "run_times": ["melt and quench of 2 cells with the learned potential PET-MAD, 64 runs (162 atoms): 1,920 to 5,790 s each on 4 vCPUs (AMD EPYC, Intel Xeon).", "r²SCAN relaxation, 128 runs (162 atoms): 92 to 1,271 s each on 16 vCPUs (AMD EPYC, Intel Xeon).", "HSE06 single point, 4 runs (162 atoms): 438 to 804 s each on 16 vCPUs (AMD EPYC, Intel Xeon)."]}